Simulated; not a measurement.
{"formula": "HfTiAs2", "space_group": "P-3m1", "property": "Bader charges", "method": {"name": "r²SCAN, with Bader's analysis of the density", "program": "our DFT code", "known_error": "In our tests on over 100 crystals, our DFT code's and VASP's mean charges of an element differed by 0.01 e in the median, and by about 0.3 e at most, in perchlorates, where our DFT code's match a calculation with all the electrons."}, "notes": ["Sites are numbered by element in the order of the structure's list, and are given only where an element's atoms differ by 0.05 e or more.", "A Bader charge is not an oxidation state: in a salt it's usually smaller, and in an alloy it also counts how the atoms share the space.", "Our own script averages the atoms' charges, and gives any maximum of the density on a bond between two like atoms of a non-metal or metalloid to those atoms.", "Electrons between the atoms, as in an electride, count as an atom's unless the density has a maximum there.", "The values leave out spin–orbit coupling."], "values": {"mean_charges_e": {"Hf": 1.69, "Ti": 1.45, "As": -1.57}, "charges_of_unlike_sites_e": {"As1": -1.77, "As2": -1.58, "As3": -1.47}, "mean_basin_volumes_Å3": {"Hf": 14.0, "Ti": 10.6, "As": 24.8}}, "structure": {"cell": {"a": 3.723, "c": 12.367}, "sites": [["Hf", "2d", "1/3", "2/3", 0.1247], ["Ti", "2d", "1/3", "2/3", 0.3897], ["As", "1a", 0, 0, 0], ["As", "1b", 0, 0, 0.5], ["As", "2d", "1/3", "2/3", 0.7386]], "relaxed_in": "r²SCAN", "starting_structure": "a calculated one from the Open Quantum Materials Database"}, "ground_state": {"method": "r²SCAN", "program": "our DFT code", "energy_above_hull_meV_per_atom": 4, "magnetic_order": "none"}, "run_times": {"this_property": ["Our DFT code, r²SCAN single point with Bader charges (8 atoms, 676 k-points): 25 s on 4 vCPUs (AMD EPYC)."]}}